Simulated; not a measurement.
{"formula": "FeSi2", "space_group": "Cmce", "property": "relaxed structure and ground state", "method": {"name": "rVV10", "program": "VASP 6.6.1", "in_general": "The crystal is relaxed with density functional theory in VASP, a plane-wave PAW code, using rVV10, a nonlocal van der Waals functional, with spin. DFT starts from a learned potential's guess (PET-MAD or PET-OMat) where that lies near the starting structure, and from the starting structure too where the guess goes far. A few collinear magnetic orders are tried wherever a moment survives, and the relaxation keeps the starting symmetry unless such an order lowers it. All this is at 0 K, for perfectly ordered crystals, without zero-point energy, spin–orbit coupling or a Hubbard U. VASP gives the energies, forces and stresses, and our own optimiser moves the atoms and the cell, with the stress corrected for the finite cutoff."}, "structure": {"cell": {"a": 9.931, "b": 7.803, "c": 7.859}, "sites": [["Fe", "8d", 0.2166, 0, 0], ["Fe", "8f", 0, 0.1926, 0.1876], ["Si", "16g", 0.1266, 0.0448, 0.7271], ["Si", "16g", 0.1279, 0.2262, 0.4506]], "relaxed_in": "rVV10", "starting_structure": "a measured one from the Crystallography Open Database", "before_relaxation": {"space_group": "Cmce", "cell": {"a": 9.863, "b": 7.791, "c": 7.833}, "sites": [["Fe", "8d", 0.2146, 0, 0], ["Fe", "8f", 0, 0.1914, 0.1851], ["Si", "16g", 0.1273, 0.045, 0.7261], ["Si", "16g", 0.1282, 0.2254, 0.4488]]}}, "values": {"volume_Å3_per_atom": 12.69, "density_g_per_cm3": 4.89, "formation_energy_eV_per_atom": -0.323, "band_gap_eV": 0.66, "least_direct_gap_eV": 0.69, "magnetic_order": "none"}, "measured": ["Measured at an unlisted temperature: a = 9.863 Å, b = 7.791 Å and c = 7.833 Å (Dusausoy et al., Acta Crystallographica B 27, 1209, 1971; COD 2106045). The relaxed volume is 1.2% larger. In the measured cell, the relaxed fractional coordinates put every atom within 0.03 Å of its measured place."], "notes_on_the_results": {"notes": ["Relaxed FeSi₂: space group Cmce, 24 atoms in the primitive cell, 12.69 Å³ per atom, 4.89 g/cm³", "Neighbours: Fe1 has 8 Si at 2.34 to 2.39 Å and 2 Fe at 3.01 Å. Fe2 has 8 Si (4 at 2.34, 2 at 2.42 and 2 at 2.44 Å) and 2 Fe at 3.01 Å. Si1 has 4 Fe at 2.34 to 2.42 Å and 5 Si at 2.48 to 2.59 Å. Si2 has 4 Fe (2 at 2.34, 1 at 2.38 and 1 at 2.44 Å) and 5 Si at 2.51 to 2.59 Å.", "Formation energy: −0.323 eV per atom, from ferromagnetic bcc Fe (space group Im-3m) and Si (space group Fd-3m).", "Magnetism: no moments survive from a start with parallel spins.", "Band gap (rVV10): 0.66 eV, indirect, from the zone-boundary point k = (1, 0, 0) to a point near k = (0.1, 0, 0.25). The least direct gap is 0.69 eV, at the zone-boundary point k = (1, 0, 0). Here k is in the reciprocal axes of the conventional cell."]}, "run_times": {"this_calculation": ["VASP, rVV10 single point, 3 runs (24 atoms): from 82 s (16 k-points, spin-polarised, light settings) to 2.7 min (64 k-points) on 32 vCPUs, summing to 6.2 min.", "The learned potential PET-OMat, finite-difference Hessian to precondition DFT's relaxation (24 atoms): 10 s on 4 vCPUs (AMD EPYC).", "VASP, rVV10 relaxation (24 atoms, 36 k-points, 4 steps): 4.1 min on 32 vCPUs (AMD EPYC).", "VASP, rVV10 single point with band energies (24 atoms, 60 k-points, bands at 114 k-points): 10 min on 32 vCPUs (AMD EPYC).", "Together these used 11 vCPU-hours."]}}